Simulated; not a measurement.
{"material": "β-Al₁.₂₅Ga₀.₇₅O₃/β-Al₀.₇₅Ga₁.₂₅O₃ on β-Al₁.₂₅Ga₀.₇₅O₃(001)", "family": "junctions of β-Ga₂O₃'s alloys", "design": {"substrate": "beta-Al1.25Ga0.75O3", "face": "001", "first": "beta-Al1.25Ga0.75O3", "second": "beta-Al0.75Ga1.25O3"}, "junction": "β-Al₁.₂₅Ga₀.₇₅O₃/β-Al₀.₇₅Ga₁.₂₅O₃ on β-Al₁.₂₅Ga₀.₇₅O₃(001)", "structure": "β-gallia", "substrate": "β-Al₁.₂₅Ga₀.₇₅O₃", "face": "(001)", "method": {"program": "dft", "version": "0.2.0 for most permittivities and relaxations of superlattices", "settings": "PAW at 520 eV. Each layer is relaxed in r²SCAN as a strained bulk crystal. Its band edges are those of a dielectric-dependent hybrid, which is PBE0 with its share of exact exchange set once to the inverse of the layer's electronic permittivity in r²SCAN. r²SCAN adds the shifts from a finer k-mesh and from spin–orbit coupling. The potentials at the atoms of an r²SCAN superlattice line up the two layers, whose middles are held while the interfaces relax, and the barriers are the mean of its two interfaces'."}, "check_against_measurements": {"summary": "The barrier for electrons was compared with 10 measured junctions of β-(Al,Ga)₂O₃ on β-Ga₂O₃ (Bhuiyan et al., 2020, 2021 and 2023; Wakabayashi et al., 2018), each a valence offset from photoemission plus measured gaps, with up to 52% Al, which was rounded to eighths. Its mean error was 0.07 eV in a value and 0.12 eV in a change between two junctions, but nine of the ten come from one laboratory and are uncertain by 0.15 to 0.2 eV, and four are on (100), which isn't offered here since its calculated value depends by up to 0.2 eV on where the alloy's cell is cut. The barrier for holes, on which the type of alignment rests, failed its check, and the face's effect, alloys with In or more Al, other substrates and the gaps are unchecked.", "properties": {"barrier for electrons": {"bar": "met", "least_change_taken_as_resolved": "0.2 eV"}}, "failed": {"barrier for holes": "an error in a change of 0.133 eV, against a bar of 0.06 and 0.125 for predicting no change"}}, "warnings": "An alloy is one small ordered cell, the interfaces are undoped, and the atoms don't vibrate. Whether a layer could be grown, or would relax its strain, separate or take another structure, is untested.", "definitions": "The barrier for electrons is the second layer's conduction edge less the first's, and that for holes is the first's valence edge less the second's. Of the four methods, the last is the result, and the only one that the check against measurements speaks of. The substrate only sets the lattice in the plane. Strain is positive under tension, against a lattice that in an alloy is interpolated linearly between calculated ones.", "barriers_from_the_first_layer_into_the_second_eV": {"r²SCAN": {"electrons": -0.464, "holes": 0.02}, "HSE06": {"electrons": -0.438, "holes": -0.006}, "dielectric-dependent hybrid": {"electrons": -0.506, "holes": -0.137}, "that hybrid with spin–orbit coupling": {"electrons": -0.506, "holes": -0.137}}, "calculated_alignment": "straddling (type I)", "layers": [{"material": "β-Al₁.₂₅Ga₀.₇₅O₃", "is_an_ordered_model_of_an_alloy": true, "strains_along_the_cell_vectors_in_the_plane_percent": [0.0, 0.0], "principal_strains_in_the_plane_percent": [0.0, 0.0], "strain_along_the_growth_percent": -0.11, "mean_bonds_A": {"Al–O": 1.93, "Al–O in tetrahedra": 1.783, "Ga–O in tetrahedra": 1.836}, "electronic_permittivity_r2scan": 3.25, "share_of_exact_exchange": 0.308, "orbitals_of_the_edges_r2scan": {"valence": {"O 2p": 0.981, "Al 3p": 0.006, "Ga 4p": 0.006}, "conduction": {"O 2s": 0.308, "O 2p": 0.065, "Al 3s": 0.233, "Al 3p": 0.005, "Ga 4s": 0.38, "Ga 4p": 0.009}}, "gap_eV": {"r²SCAN": 4.203, "HSE06": 5.343, "dielectric-dependent hybrid": 6.701, "that hybrid with spin–orbit coupling": 6.701}, "structure_before_relaxing_A": {"symbols": ["O", "O", "O", "O", "O", "O", "O", "O", "O", "O", "O", "O", "Al", "Al", "Al", "Al", "Al", "Ga", "Ga", "Ga"], "cell": [[11.975, 0.0, 0.0], [0.0, 2.958, 0.0], [-1.372585, 0.0, 5.521966]], "positions": [[1.824891, 0.0, 0.607416], [7.812391, 1.479, 0.607416], [5.586846, 0.0, 1.419145], [11.574346, 1.479, 1.419145], [9.303506, 0.0, 2.413099], [3.316006, 1.479, 2.413099], [1.29891, 0.0, 3.108867], [7.28641, 1.479, 3.108867], [5.01557, 0.0, 4.102821], [-0.97193, 1.479, 4.102821], [8.777525, 0.0, 4.91455], [2.790025, 1.479, 4.91455], [7.472508, 0.0, 1.733897], [1.485008, 1.479, 1.733897], [3.129907, 0.0, 3.788069], [9.117407, 1.479, 3.788069], [10.61587, 0.0, 1.132003], [4.62837, 1.479, 1.132003], [-0.013455, 0.0, 4.389963], [5.974045, 1.479, 4.389963]]}, "structure_after_relaxing_A": {"symbols": ["O", "O", "O", "O", "O", "O", "O", "O", "O", "O", "O", "O", "Al", "Al", "Al", "Al", "Al", "Ga", "Ga", "Ga"], "cell": [[11.975, 0.0, 0.0], [0.0, 2.958, 0.0], [-1.40248, 0.0, 5.516134]], "positions": [[1.77551, 0.0, 0.654112], [7.805622, 1.479, 0.640788], [5.653427, 0.0, 1.434917], [11.550552, 1.479, 1.408937], [9.306945, -0.0, 2.388745], [3.261224, 1.479, 2.412826], [1.291428, -0.0, 3.087577], [7.324109, 1.479, 3.107372], [4.928849, -0.0, 4.078783], [-1.04264, 1.479, 4.078169], [8.811612, 0.0, 4.920395], [2.761918, 1.479, 4.868961], [7.490085, 0.0, 1.754527], [1.427447, 1.479, 1.753125], [3.104338, -0.0, 3.74991], [9.116916, 1.479, 3.78177], [10.609317, -0.0, 1.13047], [4.616356, 1.479, 1.125934], [-0.029895, 0.0, 4.397177], [5.962082, 1.479, 4.386839]]}}, {"material": "β-Al₀.₇₅Ga₁.₂₅O₃", "is_an_ordered_model_of_an_alloy": true, "strains_along_the_cell_vectors_in_the_plane_percent": [-0.92, -1.1], "principal_strains_in_the_plane_percent": [-1.1, -0.92], "strain_along_the_growth_percent": 0.48, "mean_bonds_A": {"Al–O": 1.925, "Ga–O": 1.978, "Ga–O in tetrahedra": 1.838}, "electronic_permittivity_r2scan": 3.44, "share_of_exact_exchange": 0.291, "orbitals_of_the_edges_r2scan": {"valence": {"O 2p": 0.986, "Ga 3d": 0.005}, "conduction": {"O 2s": 0.31, "O 2p": 0.053, "Al 3s": 0.126, "Ga 4s": 0.494, "Ga 4p": 0.014}}, "gap_eV": {"r²SCAN": 3.759, "HSE06": 4.898, "dielectric-dependent hybrid": 6.058, "that hybrid with spin–orbit coupling": 6.058}, "structure_before_relaxing_A": {"symbols": ["O", "O", "O", "O", "O", "O", "O", "O", "O", "O", "O", "O", "Al", "Al", "Al", "Ga", "Ga", "Ga", "Ga", "Ga"], "cell": [[11.975, 0.0, 0.0], [0.0, 2.958, 0.0], [-1.386858, 0.0, 5.604031]], "positions": [[1.823321, 0.0, 0.616443], [7.810821, 1.479, 0.616443], [5.583178, 0.0, 1.440236], [11.570678, 1.479, 1.440236], [9.297268, 0.0, 2.448962], [3.309768, 1.479, 2.448962], [1.290874, 0.0, 3.15507], [7.278374, 1.479, 3.15507], [5.004965, 0.0, 4.163795], [-0.982535, 1.479, 4.163795], [8.764822, 0.0, 4.987588], [2.777322, 1.479, 4.987588], [7.468027, 0.0, 1.759666], [1.480527, 1.479, 1.759666], [3.120116, 0.0, 3.844365], [9.107616, 1.479, 3.844365], [10.612944, 0.0, 1.148826], [4.625444, 1.479, 1.148826], [-0.024802, 0.0, 4.455205], [5.962698, 1.479, 4.455205]]}, "structure_after_relaxing_A": {"symbols": ["O", "O", "O", "O", "O", "O", "O", "O", "O", "O", "O", "O", "Al", "Al", "Al", "Ga", "Ga", "Ga", "Ga", "Ga"], "cell": [[11.975, 0.0, 0.0], [0.0, 2.958, 0.0], [-1.400184, 0.0, 5.596529]], "positions": [[1.844265, 0.0, 0.681668], [7.770817, 1.479, 0.645459], [5.60898, 0.0, 1.423476], [11.645598, 1.479, 1.454622], [9.252727, -0.0, 2.41551], [3.287528, 1.479, 2.463123], [1.325484, 0.0, 3.13487], [7.239055, 1.479, 3.100517], [4.928271, -0.0, 4.149099], [-0.978223, 1.479, 4.174523], [8.714094, -0.0, 4.992316], [2.753957, 1.479, 4.926027], [7.428606, -0.0, 1.758846], [1.490356, 1.479, 1.798487], [3.12367, 0.0, 3.806011], [9.108202, 1.479, 3.820696], [10.615791, 0.0, 1.153341], [4.583937, 1.479, 1.113644], [0.046781, 0.0, 4.49353], [5.958263, 1.479, 4.459523]]}}], "superlattice": {"thicknesses_A": {"β-Al₀.₇₅Ga₁.₂₅O₃": 14.0, "β-Al₁.₂₅Ga₀.₇₅O₃": 13.8}, "atoms_held": [1, 4, 7, 10, 13, 16, 19, 21, 23, 25, 26, 28, 31, 34, 37, 39, 41, 44, 46, 48, 51, 53, 54, 56, 58, 60, 63, 66, 69, 72, 75, 78, 80, 82, 85, 88, 91, 93, 95, 98], "structure_before_relaxing_A": {"symbols": ["O", "O", "O", "O", "O", "O", "O", "O", "O", "O", "O", "O", "O", "O", "O", "O", "O", "O", "O", "O", "O", "O", "O", "O", "O", "O", "O", "O", "O", "O", "Al", "Al", "Al", "Al", "Al", "Al", "Al", "Al", "Ga", "Ga", "Ga", "Ga", "Ga", "Ga", "Ga", "Ga", "Ga", "Ga", "Ga", "Ga", "O", "O", "O", "O", "O", "O", "O", "O", "O", "O", "O", "O", "O", "O", "O", "O", "O", "O", "O", "O", "O", "O", "O", "O", "O", "O", "O", "O", "O", "O", "Al", "Al", "Al", "Al", "Al", "Al", "Al", "Al", "Al", "Al", "Al", "Al", "Ga", "Ga", "Ga", "Ga", "Ga", "Ga", "Ga", "Ga"], "cell": [[11.975, 0.0, 0.0], [0.0, 2.958, 0.0], [4.96834, 0.0, 27.781658]], "positions": [[1.844265, 0.0, 0.681668], [12.419081, 0.0, 6.278197], [11.018897, 0.0, 11.874726], [7.770817, 1.479, 0.645459], [6.370633, 1.479, 6.241988], [4.970449, 1.479, 11.838517], [5.60898, 0.0, 1.423476], [4.208796, 0.0, 7.020005], [2.808612, 0.0, 12.616534], [11.645598, 1.479, 1.454622], [10.245414, 1.479, 7.051151], [8.84523, 1.479, 12.64768], [9.252727, 0.0, 2.41551], [7.852543, 0.0, 8.012039], [6.452359, 0.0, 13.608568], [3.287528, 1.479, 2.463123], [1.887344, 1.479, 8.059652], [12.46216, 1.479, 13.656181], [1.325484, 0.0, 3.13487], [11.9003, 0.0, 8.731399], [7.239055, 1.479, 3.100517], [5.838871, 1.479, 8.697046], [4.928271, 0.0, 4.149099], [3.528087, 0.0, 9.745628], [10.996777, 1.479, 4.174523], [9.596593, 1.479, 9.771052], [8.714094, 0.0, 4.992316], [7.31391, 0.0, 10.588845], [2.753957, 1.479, 4.926027], [13.328773, 1.479, 10.522556], [7.428606, 0.0, 1.758846], [6.028422, 0.0, 7.355375], [4.628238, 0.0, 12.951904], [1.490356, 1.479, 1.798487], [12.065172, 1.479, 7.395016], [10.664988, 1.479, 12.991545], [3.12367, 0.0, 3.806011], [1.723486, 0.0, 9.40254], [9.108202, 1.479, 3.820696], [7.708018, 1.479, 9.417225], [10.615791, 0.0, 1.153341], [9.215607, 0.0, 6.74987], [7.815423, 0.0, 12.346399], [4.583937, 1.479, 1.113644], [3.183753, 1.479, 6.710173], [13.758569, 1.479, 12.306702], [12.021781, 0.0, 4.49353], [10.621597, 0.0, 10.090059], [5.958263, 1.479, 4.459523], [4.558079, 1.479, 10.056052], [9.54881, 0.0, 17.403502], [8.14633, 0.0, 22.919636], [3.603922, 1.479, 17.390178], [14.176442, 1.479, 22.906312], [13.426727, 0.0, 18.184307], [12.024247, 0.0, 23.700441], [7.348852, 1.479, 18.158327], [5.946372, 1.479, 23.674461], [5.105245, 0.0, 19.138135], [15.677765, 0.0, 24.654269], [11.034524, 1.479, 19.162216], [9.632044, 1.479, 24.67835], [10.467208, 0.0, 14.320833], [9.064728, 0.0, 19.836967], [7.662248, 0.0, 25.353101], [4.524889, 1.479, 14.340628], [15.097409, 1.479, 19.856762], [13.694929, 1.479, 25.372896], [14.104629, 0.0, 15.312039], [12.702149, 0.0, 20.828173], [11.299669, 0.0, 26.344307], [8.13314, 1.479, 15.311425], [6.73066, 1.479, 20.827559], [5.32818, 1.479, 26.343693], [6.012392, 0.0, 16.153651], [4.609912, 0.0, 21.669785], [15.182432, 0.0, 27.185919], [11.937698, 1.479, 16.102217], [10.535218, 1.479, 21.618351], [9.132738, 1.479, 27.134485], [15.263385, 0.0, 18.503917], [13.860905, 0.0, 24.020051], [9.200747, 1.479, 18.502515], [7.798267, 1.479, 24.018649], [12.280118, 0.0, 14.983166], [10.877638, 0.0, 20.4993], [9.475158, 0.0, 26.015434], [6.317696, 1.479, 15.015026], [4.915216, 1.479, 20.53116], [15.487736, 1.479, 26.047294], [6.407617, 0.0, 17.87986], [5.005137, 0.0, 23.395994], [12.389656, 1.479, 17.875324], [10.987176, 1.479, 23.391458], [9.145885, 0.0, 15.630433], [7.743405, 0.0, 21.146567], [6.340925, 0.0, 26.662701], [3.162862, 1.479, 15.620095], [13.735382, 1.479, 21.136229], [12.332902, 1.479, 26.652363]]}, "structure_after_relaxing_A": {"symbols": ["O", "O", "O", "O", "O", "O", "O", "O", "O", "O", "O", "O", "O", "O", "O", "O", "O", "O", "O", "O", "O", "O", "O", "O", "O", "O", "O", "O", "O", "O", "Al", "Al", "Al", "Al", "Al", "Al", "Al", "Al", "Ga", "Ga", "Ga", "Ga", "Ga", "Ga", "Ga", "Ga", "Ga", "Ga", "Ga", "Ga", "O", "O", "O", "O", "O", "O", "O", "O", "O", "O", "O", "O", "O", "O", "O", "O", "O", "O", "O", "O", "O", "O", "O", "O", "O", "O", "O", "O", "O", "O", "Al", "Al", "Al", "Al", "Al", "Al", "Al", "Al", "Al", "Al", "Al", "Al", "Ga", "Ga", "Ga", "Ga", "Ga", "Ga", "Ga", "Ga"], "cell": [[11.975, 0.0, 0.0], [0.0, 2.958, 0.0], [4.96834, 0.0, 27.781658]], "positions": [[1.825684, 0.0, 0.687125], [12.419081, 0.0, 6.278197], [11.016709, 0.0, 11.864178], [7.787618, 1.479, 0.655955], [6.370633, 1.479, 6.241988], [4.986206, 1.479, 11.847487], [5.619303, 0.0, 1.434058], [4.208796, 0.0, 7.020005], [2.833158, 0.0, 12.631623], [11.632789, 1.479, 1.461445], [10.245414, 1.479, 7.051151], [8.837026, 1.479, 12.628017], [9.258451, 0.0, 2.412101], [7.852543, 0.0, 8.012039], [6.454808, 0.0, 13.656057], [3.283054, 1.479, 2.46574], [1.887344, 1.479, 8.059652], [12.45809, 1.479, 13.638079], [1.323647, 0.0, 3.138673], [11.9003, 0.0, 8.731399], [7.244088, 1.479, 3.106093], [5.838871, 1.479, 8.697046], [4.928093, 0.0, 4.147843], [3.528087, 0.0, 9.745628], [10.997426, 1.479, 4.181566], [9.596593, 1.479, 9.771052], [8.714094, 0.0, 4.992316], [7.308056, 0.0, 10.591079], [2.753957, 1.479, 4.926027], [13.338821, 1.479, 10.52769], [7.437163, 0.0, 1.771322], [6.028422, 0.0, 7.355375], [4.660516, 0.0, 12.967184], [1.477127, 1.479, 1.803461], [12.065172, 1.479, 7.395016], [10.656529, 1.479, 12.97107], [3.121238, 0.0, 3.807009], [1.723486, 0.0, 9.40254], [9.115454, 1.479, 3.819921], [7.708018, 1.479, 9.417225], [10.608455, 0.0, 1.125957], [9.215607, 0.0, 6.74987], [7.792559, 0.0, 12.359123], [4.590684, 1.479, 1.132702], [3.183753, 1.479, 6.710173], [13.777448, 1.479, 12.309118], [12.021781, 0.0, 4.49353], [10.617456, 0.0, 10.083886], [5.958263, 1.479, 4.459523], [4.561419, 1.479, 10.061311], [9.540741, 0.0, 17.393069], [8.14633, 0.0, 22.919636], [3.60138, 1.479, 17.390732], [14.176442, 1.479, 22.906312], [13.426727, 0.0, 18.184307], [12.020973, 0.0, 23.694918], [7.348852, 1.479, 18.158327], [5.942536, 1.479, 23.681994], [5.105245, 0.0, 19.138135], [15.680026, 0.0, 24.648273], [11.034524, 1.479, 19.162216], [9.632475, 1.479, 24.680373], [10.486801, 0.0, 14.312037], [9.064728, 0.0, 19.836967], [7.658345, 0.0, 25.360541], [4.498746, 1.479, 14.329502], [15.097409, 1.479, 19.856762], [13.688297, 1.479, 25.359031], [14.104436, 0.0, 15.310768], [12.702149, 0.0, 20.828173], [11.305195, 0.0, 26.344964], [8.124266, 1.479, 15.287981], [6.73066, 1.479, 20.827559], [5.330432, 1.479, 26.37913], [5.997483, 0.0, 16.163576], [4.609912, 0.0, 21.669785], [15.150394, 0.0, 27.129016], [11.944572, 1.479, 16.09866], [10.535218, 1.479, 21.618351], [9.128966, 1.479, 27.134632], [15.263385, 0.0, 18.503917], [13.850104, 0.0, 24.016976], [9.200747, 1.479, 18.502515], [7.797451, 1.479, 24.025086], [12.289222, 0.0, 14.981232], [10.877638, 0.0, 20.4993], [9.478385, 0.0, 26.019434], [6.2929, 1.479, 15.02534], [4.915216, 1.479, 20.53116], [15.493403, 1.479, 26.01497], [6.408088, 0.0, 17.884575], [5.005137, 0.0, 23.395994], [12.390131, 1.479, 17.873149], [10.987176, 1.479, 23.391458], [9.146794, 0.0, 15.610916], [7.743405, 0.0, 21.146567], [6.356072, 0.0, 26.69759], [3.155554, 1.479, 15.621351], [13.735382, 1.479, 21.136229], [12.339089, 1.479, 26.660479]]}}, "run_times": ["r²SCAN relaxation of a strained layer in the DFT code, 2 runs (20 atoms): 23 to 31 s each on 16 vCPUs (AMD EPYC).", "r²SCAN bands and permittivity of a strained layer in the DFT code, 2 runs (20 atoms): 89 to 119 s each on 16 vCPUs (AMD EPYC, Intel Xeon).", "r²SCAN, HSE06, dielectric-dependent hybrid and spin–orbit levels of a strained layer in the DFT code, 2 runs (20 atoms): 55 to 77 s each on 16 vCPUs (AMD EPYC).", "r²SCAN relaxation of the superlattice (100 atoms): 56 s on 16 vCPUs (AMD EPYC)."]}